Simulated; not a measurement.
{"material": "amorphous Ge₅₀In₂₀Te₃₀", "nominal_atomic_percent": {"Ge": 50.0, "In": 20.0, "Te": 30.0}, "how_its_cells_were_made": "A learned potential (a NEP) cooled 6 melts of about 100 atoms (starting temperature 1200 K) at 0.7 K/ps, under 0.3 GPa, and another, PET-MAD, annealed them. VASP, in r²SCAN+rVV10 without spin, then relaxed each glass's atoms and volume at 0 K. The melts were cooled under a load, which was chosen to bring six trial glasses near their measured densities. So fast a quench leaves more disorder than a real glass has, and the composition may really crystallise or unmix.", "cell": "Number 3 of 6. One cell's values scatter about the glass's.", "atoms_in_the_cell": {"Ge": 50, "In": 20, "Te": 30}, "structure": {"method": "A learned potential's quench, last relaxed in r²SCAN+rVV10 by our DFT code.", "cubic_cell_side_angstrom": 14.138, "positions_angstrom": {"Ge": [[3.47, 11.11, 0.55], [2.47, 0.56, 0.13], [10.31, 5.76, 7.47], [11.13, 12.79, 2.22], [8.74, 3.98, 1.98], [13.39, 8.46, 7.21], [3.41, 10.53, 12.3], [8.02, 13.09, 10.13], [2.7, 8.3, 11.54], [9.76, 1.78, 12.68], [7.34, 0.14, 3.59], [0.33, 1.21, 10.84], [3.4, 4.33, 13.32], [2.96, 6.96, 5.82], [8.79, 8.16, 13.49], [1.77, 8.54, 7.48], [4.84, 0.32, 0.58], [5.28, 8.96, 8.28], [13.79, 11.32, 13.99], [11.43, 6.87, 3.92], [4.51, 5.4, 9.55], [5.69, 1.41, 12.72], [3.02, 6.76, 13.47], [5.8, 3.76, 13.44], [0.65, 13.01, 3.13], [3.25, 3.69, 10.95], [9.76, 11.34, 10.91], [5.61, 1.55, 2.54], [4.29, 1.38, 10.64], [1.5, 12.62, 0.84], [6.85, 4.67, 11.37], [5.47, 12.91, 9.91], [8.07, 12.61, 14.03], [3.36, 7.63, 9.25], [9.84, 10.92, 13.38], [6.29, 3.74, 1.69], [10.8, 4.4, 3.37], [11.69, 12.55, 14.0], [0.01, 11.14, 11.59], [13.67, 7.31, 4.91], [9.23, 4.16, 12.11], [11.87, 2.36, 2.12], [2.4, 0.35, 11.83], [7.85, 0.26, 12.29], [5.71, 12.18, 0.83], [9.68, 1.87, 1.04], [12.68, 0.22, 3.26], [11.1, 10.71, 3.65], [8.97, 13.82, 1.85], [2.18, 12.15, 10.92]], "In": [[7.67, 6.36, 3.73], [6.45, 4.09, 5.67], [6.83, 2.35, 9.52], [1.61, 6.11, 3.55], [3.78, 1.67, 4.43], [2.95, 10.4, 5.32], [1.07, 3.27, 7.54], [10.96, 10.52, 6.57], [14.11, 9.25, 1.49], [4.79, 7.6, 1.09], [13.46, 11.98, 7.2], [11.77, 2.15, 9.67], [12.26, 0.67, 12.51], [8.33, 10.67, 3.85], [1.77, 2.98, 0.86], [7.49, 7.98, 9.37], [1.95, 11.2, 8.41], [12.54, 2.43, 6.82], [7.64, 14.07, 6.24], [11.46, 7.72, 12.06]], "Te": [[1.35, 3.21, 3.72], [3.07, 9.37, 2.48], [7.3, 8.66, 1.6], [6.55, 7.28, 11.98], [10.0, 3.57, 5.76], [11.2, 8.65, 1.89], [9.66, 7.86, 5.64], [4.71, 5.43, 2.94], [8.14, 11.29, 6.75], [9.32, 0.63, 8.5], [2.25, 13.49, 5.12], [13.19, 3.13, 0.0], [5.92, 10.79, 11.56], [3.62, 4.61, 7.06], [5.79, 12.06, 3.49], [0.09, 8.59, 10.83], [11.7, 14.07, 5.67], [4.79, 11.5, 7.63], [11.14, 4.97, 10.52], [10.09, 9.06, 9.52], [12.17, 12.31, 10.21], [0.71, 6.59, 0.7], [13.5, 5.76, 7.09], [5.42, 7.96, 5.75], [7.69, 5.32, 8.21], [0.93, 0.39, 8.39], [0.67, 3.88, 10.44], [9.82, 5.59, 0.17], [5.17, 1.27, 7.02], [14.04, 10.69, 4.12]]}}, "density": {"method": "The volume that VASP's r²SCAN+rVV10 gave after the learned potential's quench.", "known_error": "It was about 4% under the measured density in 32 chalcogenide glasses and films.", "g_per_cm3": 5.73}, "thermal_conductivity": {"method": "Calculated by the harmonic theory of Allen and Feldman, in r²SCAN+rVV10 without spin, by our plane-wave PAW DFT code. That relaxed the cell's atoms again at its volume, to 0.003 eV/Å, and found its force constants by perturbation theory, at 300 eV and Γ. They were interpolated to 4×4×4 wavevectors. The long-ranged forces of the Born charges are left out in this cell, where the filled and empty levels at that k-point, which may be a defect's, lie within 0.5 eV, and the levels there are smeared by 0.05 eV. A mode's diffusivity sums its couplings to the others by the heat flux, and we gave that sum's delta function a Gaussian's standard deviation of 0.35 meV, which is four spacings of the lower half of the modes. The modes have Bose–Einstein statistics, and the structure is frozen at every temperature. Anharmonicity, the long free paths of sound waves, any electrons' heat and a film's interfaces are left out.", "known_error": "It usually reads low, and it failed its check on changes. For about 35 chalcogenide glasses and films at room temperature, it gave a median of about 0.75 of the measured value, and 0.6 to 1.15 for eight in ten. Most bulk selenides read about 0.7, as did Ge₂Sb₂Te₅, the best-measured film, while one laboratory's films and two Te-rich glasses mostly read high. It followed the changes among bulk Ge–Ga–Se glasses, but among like tellurides it did worse than assuming none. Other temperatures are unchecked, and many such glasses soften or crystallise below 600 K.", "at_300_k_w_per_m_k": 0.199, "along_x_y_and_z_at_300_k_w_per_m_k": [0.224, 0.193, 0.18], "by_temperature_w_per_m_k": {"100 K": 0.181, "150 K": 0.192, "200 K": 0.196, "250 K": 0.198, "300 K": 0.199, "400 K": 0.2, "500 K": 0.201, "600 K": 0.201}}, "run_times": ["r²SCAN+rVV10 relaxation, perturbation theory and Allen–Feldman sums in our DFT code (100 atoms): 868 s on 16 vCPUs (AMD EPYC)."]}